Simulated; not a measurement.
{"formula": "SrCu2(SeO3)2Cl2", "space_group": "P2_1", "property": "surface energy and band edges", "of": {"face": "(1 0 0)", "termination": "O, with SrSeCl at 1.65 Å beneath it as cut"}, "method": {"name": "r²SCAN on a slab, with HSE06 for the band edges that are marked so", "program": "dft", "known_error": "Magnets with a gap are untested, and on ten faces of other crystals ionisation energies were on average 0.8 eV too low in r²SCAN and 0.4 eV off in HSE06, and up to 1.7 and 1.1 too low."}, "notes": ["The slab was started in the crystal's magnetic order, and no other was tried at the face.", "The moments are sizes, for each element's outermost atoms, however deep those lie. Each is within a sphere whose radius is about 0.4 of its atom's shortest bond, so a change in that bond at the face changes the value by that alone.", "The cut isn't flat, but goes round some atoms.", "The cut breaks 6.9 Sr–O (2.67 to 2.75 Å), 3.4 Cu–O (1.97 Å) and 3.4 Sr–Cl (2.88 Å) bonds per nm², for the two new faces together.", "The slab's atoms weren't shaken in DFT, so any distortion that orders the orbitals at the face may have been missed. In our tests with a U on six faces whose ions have a choice of orbitals, shaking lowered two surface energies, by 12 and 23%.", "The slab is bare and stoichiometric. A learned potential (PET-OMat) chose its cut and starting positions, from which r²SCAN relaxed it, with its middle held. A reconstruction may have been missed.", "The remaining notes are on the crystal's structure and ground state.", "r²SCAN can choose the wrong magnetic order, or give one to a crystal that really has none."], "caution": "Some of these results are doubtful; see the notes after them.", "values": {"surface_energy_J_per_m2": 0.45, "ionisation_energy_eV": 6.88, "electron_affinity_eV": 5.52, "ionisation_energy_hse06_eV": 8.11, "electron_affinity_hse06_eV": 4.52, "gap_at_face_eV": 1.36, "tensile_surface_stress_averaged_over_directions_N_per_m": 0.0, "outer_atoms_move_out_from_slab_middle_A": {"O": -0.15}, "moment_within_spheres_of_topmost_atoms_μB": {"Cu": 0.62}, "their_moment_within_spheres_in_the_crystal_μB": {"Cu": 0.66}}, "structure": {"cell": {"a": 7.178, "b": 7.224, "c": 8.074, "beta": 96.11}, "sites": [["Sr", "2a", 0.1266, 0, 0.0692], ["Cu", "2a", 0.3023, 0.9887, 0.5892], ["Cu", "2a", 0.3628, 0.5075, 0.0958], ["Se", "2a", 0.128, 0.6529, 0.3827], ["Se", "2a", 0.354, 0.3584, 0.7865], ["Cl", "2a", 0.1197, 0.7512, 0.7826], ["Cl", "2a", 0.4463, 0.2877, 0.376], ["O", "2a", 0.1068, 0.1744, 0.6156], ["O", "2a", 0.1439, 0.6247, 0.1709], ["O", "2a", 0.1874, 0.8836, 0.3846], ["O", "2a", 0.2079, 0.336, 0.945], ["O", "2a", 0.4389, 0.1347, 0.7675], ["O", "2a", 0.4695, 0.9406, 0.0725]], "relaxed_in": "r²SCAN", "starting_structure": "a calculated one from the Materials Project", "slab": {"atoms": 78, "thickness_A": 21.4, "surface_cell": {"a": 7.22, "b": 8.07, "gamma": 90.0}}}, "ground_state": {"method": "r²SCAN", "program": "dft", "energy_above_hull_meV_per_atom": 0, "magnetic_order": "ferrimagnetic"}, "notes_on_the_results": {"notes": ["Relaxing moves O atoms by up to 1.9 Å, so the values are of a face that has rearranged, and may no longer end as it was cut.", "The remaining notes are on the crystal's structure and ground state.", "Its opposed Cu moments are equal, as in an antiferromagnet, and it counts as ferrimagnetic only because no symmetry relates their sites.", "Without a U, the gap in r²SCAN of a compound with moments on an open d shell can be several times too narrow."]}, "run_times": {"this_property": ["The learned potential PET-OMat, first guess at the structure, which DFT may not use (26 atoms): 9 s on 4 vCPUs (Intel Xeon).", "The learned potential PET-OMat, screening and relaxations of candidate slabs, 4 runs: from 2.0 min (at most 96 atoms, 1 face) to 8.8 min (at most 96 atoms, 11 faces) on 16 vCPUs (AMD EPYC), summing to 19 min.", "r²SCAN relaxation in a fixed cell, 8 runs (spin-polarised, cell with vacuum): from 69 s (52 atoms, 9 k-points, 7 steps) to 4.2 min (78 atoms, 6 k-points, 7 steps) on 16 vCPUs, summing to 22 min.", "r²SCAN single point, 16 runs (spin-polarised): from 13 s (26 atoms, 30 k-points) to 2.9 min (78 atoms, 6 k-points, cell with vacuum) on 16 vCPUs, summing to 19 min.", "r²SCAN single point with band energies, 5 runs (spin-polarised): from 14 s (26 atoms, 3×3×3 k-mesh, bands at 1 k-point) to 6.1 min (104 atoms, 12 k-points, bands at 14 k-points, cell with vacuum) on 16 vCPUs, summing to 16 min.", "HSE06 single point with band energies (26 atoms, 3×3×3 k-mesh, bands at 5 k-points, spin-polarised): 1.8 min on 16 vCPUs (AMD EPYC).", "HSE06 single point, 4 runs (spin-polarised, cell with vacuum): from 2.1 min (52 atoms, 4 k-points) to 14 min (78 atoms, 6 k-points) on 16 vCPUs (AMD EPYC), summing to 23 min.", "Together these used 27 vCPU-hours.", "These runs were for 4 cuts of its faces together."]}}